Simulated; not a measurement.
{"formula": "ThNi2Si2", "space_group": "I4/mmm", "property": "optical response and colour of a metal", "method": {"name": "r²SCAN", "program": "dft", "known_error": "In our tests on 21 metals, its reflectance near 633 nm missed the measured one by 4 percentage points in the median, but by 19 to 28 in copper, TiN and AuAl₂, and in an earlier test by 38 in VN."}, "notes": ["The spectrum is that of independent particles, without local fields or spin–orbit coupling. The free electrons' damping isn't calculated, but taken as 0.1 eV. The transitions between bands are smeared by 0.1 eV, and their lifetimes, which would smooth peaks and dips, are left out.", "A reflectance is a flat surface's at normal incidence, and the colour is that of its mirror reflection in daylight. They and ε are means over polarisations. The film is free-standing and has that mean ε, and the sunlight is AM1.5G. The sphere is far smaller than the wavelength, and a value for a range is a mean over photon energy.", "The lowest plasmon is taken as the first energy at which ε₁ rises through zero with an ε₂ under 2, or under 5 if that zero is sharp. The strongest peak of energy loss can lie far higher. Over 8 eV ε₁ often grazes zero, so the plasmon can be many eV wide, and another zero could have counted. Its energy hasn't been tested against measurement.", "The remaining notes are on the crystal's structure and ground state.", "A real form can lie above another if it is made at high pressure or temperature. DFT can also misrank two forms, as r²SCAN puts rutile above anatase, and hcp Co above bcc."], "caution": "The crystal's structure or ground state is in some doubt; see the notes after the results.", "structure": {"cell": {"a": 4.074, "c": 9.499}, "sites": [["Th", "2a", 0, 0, 0], ["Ni", "4d", 0, 0.5, 0.25], ["Si", "4e", 0, 0, 0.369]], "relaxed_in": "r²SCAN", "starting_structure": "a measured one from the Crystallography Open Database"}, "values": {"unscreened_plasma_energy_of_free_electrons_eV": 4.76, "least_unscreened_plasma_energy_over_polarisations_eV": 4.25, "polarisation_of_plasmon_and_onset": "along c", "lowest_plasmon_eV": 16.43, "interband_onset_eV": null, "reflectance_percent": {"450 nm": 46, "550 nm": 48, "633 nm": 47, "650 nm": 46}, "permittivity_at_633_nm": {"ε1": 4.5, "ε2": 17}, "interband_ε2": {"0.5 eV": 38, "0.75 eV": 27, "1 eV": 16, "1.25 eV": 12, "1.5 eV": 15, "2 eV": 16, "3 eV": 9.4, "5 eV": 13}, "colour_CIELAB": {"L*": 74, "a*": -2, "b*": 2, "C*": 3}, "sunlight_absorbed_by_an_opaque_piece_percent": 48, "daylight_through_a_10_nm_film_percent": 27, "width_of_hyperbolic_range_eV": 0.0, "absorption_of_a_small_sphere_in_water_um2_per_um3": {"400 to 700 nm": 17, "700 to 1350 nm": 7.8}, "mean_interband_ε2_from_800_to_2500_nm": 20}, "ground_state": {"method": "r²SCAN", "program": "dft", "energy_above_hull_meV_per_atom": 14, "magnetic_order": "none"}, "notes_on_the_results": {"notes": ["The free electrons' plasma energy is 4.76 eV (4.2 across c and 5.6 along c). The plasmon is given for light polarised along c, where the crystal conducts best. That polarisation's ε₁ first rises through zero at 1.61 eV, but with an ε₂ of 11 that is too damped to count as a plasmon. The lowest zero that is sharp, or has little loss, is the plasmon at 16.43 eV.", "Up to 8 eV, the mean ε₂ of the transitions between bands has local peaks of 17 at 2.2 eV and 13 at 5.0 eV. For light polarised along c, the ε₂ of the transitions between bands is already over 1 at 0.3 eV, the lowest energy that is looked at, so no onset is given. A clear window, in which it stays under 1 just above the plasmon, is looked for only where the plasmon lies under 5 eV.", "At 633 nm, depending on the polarisation, it reflects 48% across c and 43% along c, a contrast of 5 points.", "Between 0.5 and 5 eV, a small sphere of it in water absorbs with its most prominent peak at 2.96 eV, where its cross-section for each volume is 28 μm² per μm³ and ε is 0.22 + 8.7i for the polarisation that absorbs most. By 5 eV that cross-section has risen further, to 34. The sphere's plasmon needs ε₁ near −3.5 and a small ε₂.", "From 6.04 eV to 6.86 eV, ε₁ is negative for one polarisation and positive for another, and that is the widest of several such stretches. But to count as hyperbolic it has to be larger in size than ε₂ in both, and no such range is 0.05 eV wide. Within that stretch it comes nearest at 6.52 eV, where ε is −1.8 + 8.3i across c and 1.5 + 7.6i along c.", "The remaining notes are on the crystal's structure and ground state.", "The crystal lies 14 meV per atom above another structure of this formula, one built by analogy with a form of ThPt₂Si₂, in space group P4/nmm."]}, "run_times": {"this_property": ["r²SCAN single point with independent-particle optics (5 atoms, 864 k-points, 47 empty bands): 2.6 min on 4 vCPUs (AMD EPYC)."]}}